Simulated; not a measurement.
{"film": "amorphous Ga–Zn oxide (Ga:Zn = 1:5)", "defect": "a proton", "series": "Protons in whole cells of amorphous In–Ga–Zn oxides, from film to film", "method": "Plane-wave PAW DFT in our DFT code, at the one k-point (¼, ¼, ¼) and at the film's own fixed lattice. r²SCAN found the structures, with the middle of a smooth cutoff at 330 eV in the searches and then at 540 eV. HSE06, DD-PBE0 and HISS are single points at those structures, at 510 eV. DD-PBE0 has 1/ε∞ = 0.288 of exact exchange, by the film's calculated ε∞, and HISS is a double range-separated hybrid. An even number of electrons was relaxed without spin, and then tested for a lower magnetic state in r²SCAN, but not in the hybrids. \"HSE06, relaxed\" has each structure converged again in HSE06. The search alone was at the k-point (½, ½, ½). A site is named by the metals about its O in the perfect film. The proton was relaxed from three starts on every O, and from more on the lower ones, with no anneal of the film. The hydride was relaxed in holes throughout the cell, and again about the lowest. A minimum or a hop wasn't kept if its atoms that move over 0.5 Å are 20 or more, and form a chain across the cell, and so join their own images. A glass can relax for good when it's disturbed. So at low or limiting minima the defect was undone and the film relaxed, and any gain of over 0.05 eV was added back there, and at each minimum that is nearer to that film than to the first. That test can miss a gain, so a low site may still owe some of its depth to one. It can also find a gain that a form hadn't taken, which puts that form too high. At −1, H was also searched throughout the cell as a hydroxyl beside two electrons that metals trap, mostly by drawing two metals together as the O between them made way. That search was at (¼, ¼, ¼), and passed over any form whose undoing left the glass itself lower. Each such form has its own correction for images. It had no hops, so how fast it arises is unknown. The table's energies are r²SCAN single points at 540 eV on the search's structures. An O's lowest minimum may also be one that the search for hops came upon, and the low sites were searched hardest. The cell's lowest were relaxed again at 540 eV. A linear fit of ours, of the hybrids' energies to interatomic distances, then picked any further minima of charge +1 that a hybrid might put under the lowest, and up to three of those were converged too. One was passed over if it lay in another relaxed film, or if its own or a neighbour's undoing showed a gain in r²SCAN, or by that fit one of over half its depth in a hybrid. No value is the fit's. A formation energy has the Fermi level at the same method's conduction edge, with the atoms at rest, counts O from ½O₂ and H from ½H₂, and has Kumagai and Oba's correction for a charge's images, as the mean over the cell's converged structures at that charge. The level is the Fermi level at which the lowest forms that were found at the two charges tie, wherever they lie in the cell. It's counted from that edge, so one in the gap is negative. Lengths, charges and harmonic wavenumbers are r²SCAN's. In, Ga and Zn count as bonded to O within 2.65, 2.35 and 2.5 Å, and to H within 2.45, 2.2 and 2.25. A bond to O is broken or made if it passes that by 0.15 Å on both sides.", "film's_making": "The film is modelled by 7 cubic, periodic and stoichiometric cells of 150 atoms, with no surface and no hydrogen of their own. A learned potential cooled each from a melt, at 30 K/ps from 1,900 to 700 K, at no pressure. Most compositions were cooled more slowly, but those like this one then tend to crystallise. 1 more of this film's cells was dropped for beginning to crystallise. r²SCAN relaxed the cells to zero pressure, though a cube keeps a shear stress of about 1 GPa, and aged them: it put a vacancy (neutral, and +2) or a proton at each O, or a hydride beside each metal atom, relaxed, undid that and relaxed again, and kept any form that was over 0.04 eV lower with no O–O or metal–metal bond. A wider search can still find lower ones. A sputtered or ALD film isn't made so, and its structure may differ.", "known_errors": "In six cells of different compositions, r²SCAN's search for the proton went on with more starts at every O and about 70% more hops, which lowered the lowest site in one, by 0.06 eV. An anneal by a learned potential, of 32 ps at up to 900 K, then led to a deeper site in two, by 0.12 and 0.18 eV (9 and 15% of the long-range barrier), or in all six, by up to 0.5, if changes that span the cell count. None of those cells was of lowered density. Some of a site's depth in a hybrid may be a gain of the film's that r²SCAN lacks. The remaining tests were of defects at single sites in such films. Forms in five compositions were relaxed again in cells eight times as large, in r²SCAN at the lower cutoff and with no new search. Some bare vacancies then gave their electrons to the band, and fell by 0.4 to 1.5 eV (30% of r²SCAN's gap or more), so the small cell can hold forms that a film wouldn't. They were all three neutral ones whose filled level lay within 0.3 eV of the conduction edge, three of 13 from there to 0.7, and seven of nine at +1 within 0.6, but none of 13 deeper forms. With electrons kept at the defect, 39 levels moved by 0.05 eV (root mean square; 4% of that gap), and 81 formation energies by 0.06, but 20 others, in which more than five atoms move over 0.5 Å, by 0.18 (15%). At the same structures, 16 r²SCAN levels differed in VASP by 0.04 eV, and 40 formation energies by 0.07 (root mean squares; 3 and 5% of the gap). From each method's conduction edge, 29 levels lay on average 0.57 eV higher in r²SCAN than in the RPA with G₀W₀'s edge, and 0.40 higher in HSE06 (19 and 14% of G₀W₀'s gap). DD-PBE0's and HISS's differed from the RPA's by 2 and 5% of it (root mean squares), though their gaps are 17% wider. Those tests were made before the hydroxyl was searched at −1. With about twice the starts its energy stayed within 0.05 eV at 17 of 24 sites, fell at six, by up to 0.3 eV (about 25% of r²SCAN's gap), and rose at one, by 0.4. A site then also starts from the whole cell's other minima, which lowered about one in eight, by a median of 0.3 eV and up to 1.2. Others may be missed by as much. In cells eight times as large, 20 forms with two electrons trapped beside one H were relaxed again too. Five of the nine whose filled level lay over r²SCAN's conduction edge or within 0.3 eV of it gave them to the band, but none of 11 deeper ones. With their electrons kept, their levels moved by 0.05 eV (root mean square; 3% of r²SCAN's gap). With the hydroxyl, 13 r²SCAN levels differed in VASP by 0.02 eV (2% of the gap), and 11 lay on average 0.57 eV over the RPA's, HSE06's 0.36 over, DD-PBE0's 0.04 under and HISS's 0.06 over (19, 12, 1 and 2% of G₀W₀'s gap). The correction for images puts its whole charge at the H, which by a model of two point charges lowers its level by about 0.02 eV.", "lab_check": "We found no measured thermodynamic level or formation energy of this defect in an amorphous film, so those and their trends with composition are unchecked. r²SCAN and HSE06 make H a shallow donor in crystalline ZnO, In₂O₃ and β-Ga₂O₃, as H or muonium is observed to be, while DD-PBE0 and HISS put its (+1/−1) level 0.3 eV under β-Ga₂O₃'s conduction edge. In dense amorphous InGaZnO₄ each method makes the lowest H⁺ stabler than the lowest H⁻ up to the conduction edge, in all eight cells, and in HSE06 no neutral atom was stable at any of 58 sites, as measured carriers and muons imply. A hydroxyl beside two trapped electrons, which was searched after that check, is stabler than the cell's lowest H⁺ at the edge in one of them in DD-PBE0 and HISS, and in none in r²SCAN or HSE06. With no bar set, H⁻'s filled level there (at the 50 or so sites where it stood out from the valence band) was on average 27% shallower in HSE06 than a measured state that grows with H but may be OH's, and 3 to 6% deeper in HISS and DD-PBE0. Five of hydrogen's harmonic wavenumbers in crystalline ZnO and In₂O₃ were 5.3% from measured ones in r²SCAN (root mean square, with the stretches' anharmonicity taken out), which just misses our bar of 5%. HSE06's gap of amorphous InGaZnO₄ is 21% under measured ones, and DD-PBE0's and HISS's are 8 to 9% over.", "cell": {"name": "cell 7", "atoms": "Ga12 Zn60 O78", "side_Å": 12.29, "film's_density_g/cm³": 5.27, "defects_per_cm³": "5e+20"}, "table_in_r²SCAN": {"columns": "the O and its metals; and at its lowest minimum, H's distances to that O and to the next in Å, the furthest move of an atom of the film in Å, and the energy. Energies are in eV, over the table's lowest.", "rows": ["72 Zn4 0.973 2.20 1.4 0.93", "73 GaZn2 1.016 1.66 0.4 0.77", "74 Zn3 0.987 1.75 0.7 0.49", "75 Zn4 0.967 2.81 1.6 0.28", "76 GaZn2 0.996 1.77 0.3 1.44", "77 Ga2Zn 1.014 1.66 0.4 0.74", "78 Zn4 0.986 1.80 1.0 0.51", "79 Zn4 0.978 1.90 0.6 0.96", "80 Zn4 1.009 1.61 0.4 0.89", "81 GaZn3 0.990 1.72 1.3 0.13", "82 GaZn3 0.985 1.99 0.6 0.99", "83 Zn4 0.997 1.73 0.6 0.95", "84 Ga2Zn2 0.975 2.15 0.6 0.97", "85 GaZn3 0.972 2.43 0.7 0.86", "86 GaZn3 0.990 1.81 0.9 1.13", "87 Zn3 0.981 2.08 0.6 0.62", "88 Ga2Zn2 1.003 1.76 0.8 0.95", "89 Zn4 1.016 1.62 1.9 0.60", "90 GaZn3 1.019 1.68 1.6 0.85", "91 Zn4 1.006 1.69 0.7 0.44", "92 GaZn3 0.970 2.06 0.6 0.51", "93 Zn4 1.039 1.52 0.8 0.70", "94 Zn4 1.066 1.40 0.9 0.92", "95 GaZn3 0.971 2.34 1.2 1.05", "96 Ga2Zn 0.986 1.82 0.4 1.18", "97 Ga2Zn 0.998 1.79 0.5 1.47", "98 Zn4 0.996 1.66 1.5 0.40", "99 Zn3 0.974 2.25 0.5 0.74", "100 Zn3 1.032 1.54 0.7 0.41", "101 Zn4 0.975 2.14 1.6 1.09", "102 GaZn2 0.994 1.83 0.3 0.65", "103 GaZn3 0.978 1.84 1.5 0.57", "104 Zn4 1.026 1.59 0.5 1.50", "105 Zn4 0.997 1.64 1.7 0.53", "106 GaZn3 0.971 2.32 1.1 0.81", "107 GaZn2 0.986 1.89 0.6 0.72", "108 GaZn2 1.034 1.53 0.7 0.41", "109 Zn4 0.967 2.51 0.6 1.08", "110 GaZn3 0.995 1.84 0.6 1.94", "111 Ga3 1.004 1.71 0.4 1.08", "112 Zn4 0.998 1.70 1.6 0.84", "113 Zn5 0.984 1.90 0.6 1.31", "114 Zn4 0.993 1.63 1.0 0.00", "115 Ga2Zn 0.974 2.63 0.5 1.45", "116 GaZn3 1.045 1.49 0.9 1.25", "117 Zn4 0.984 2.00 0.7 0.81", "118 GaZn3 0.966 2.43 0.7 1.22", "119 GaZn3 0.982 1.91 1.4 0.68", "120 Zn4 0.998 1.78 0.7 0.86", "121 Zn4 1.021 1.53 0.6 1.37", "122 GaZn3 1.036 1.48 0.7 0.93", "123 Zn5 1.011 1.56 0.9 0.82", "124 Zn4 1.002 1.67 0.6 0.54", "125 GaZn3 0.979 2.49 0.8 1.28", "126 Zn4 1.020 1.59 1.1 0.66", "127 Zn4 0.984 1.70 1.1 1.14", "128 Zn4 0.990 1.77 0.7 1.46", "129 GaZn2 0.982 1.82 0.9 0.78", "130 GaZn2 0.990 1.79 0.5 0.92", "131 GaZn3 0.989 1.69 0.8 0.85", "132 Zn4 1.035 1.53 1.1 0.96", "133 Ga3 0.987 1.93 0.9 0.86", "134 Zn4 0.999 1.73 1.7 0.45", "135 Zn4 0.972 2.22 0.9 0.85", "136 Zn4 0.986 1.91 1.7 0.56", "137 GaZn2 0.982 1.97 0.2 0.62", "138 Zn5 0.978 1.77 0.5 0.91", "139 Ga2Zn 0.998 1.77 1.0 1.10", "140 Zn4 0.982 1.86 1.4 0.60", "141 GaZn2 1.020 1.65 0.7 0.62", "142 Zn4 0.974 2.14 1.6 1.22", "143 Zn4 1.002 1.70 1.6 0.55", "144 Zn4 0.987 1.81 1.5 0.41", "145 Zn4 0.971 2.27 1.2 0.74", "146 Ga2Zn 0.974 2.71 0.2 1.42", "147 Zn4 0.971 2.22 0.9 1.16", "148 GaZn2 0.997 1.70 0.5 0.63", "149 GaZn2 0.973 1.97 1.3 0.36"], "mean_eV": 0.85, "standard_deviation_eV": 0.35, "mean_by_metals_eV": {"Zn3": "0.56 at 4 sites", "GaZn2": "0.72 at 11 sites", "Zn4": "0.79 at 34 sites", "GaZn3": "0.94 at 16 sites", "Zn5": "1.01 at 3 sites", "Ga2Zn": "1.23 at 6 sites"}}, "cell's_gap_eV": {"r²SCAN": 1.29, "HSE06": 2.47, "DD-PBE0": 3.54, "HISS": 3.37, "HSE06, relaxed": 2.52}, "lowest_at_charge_+1": [{"site": "O 114 (Zn4)", "its_metals_in_the_perfect_film_(and_how_many_O_each_has)": "Zn at 1.93 Å (4 O), Zn at 1.94 Å (4 O), Zn at 2.03 Å (4 O), Zn at 2.08 Å (4 O)", "hydrogen_is": "a hydroxyl", "hydrogen": [{"nearest_O_Å": 0.993, "next_O_Å": 1.63, "between_those_O_Å": 2.62, "nearest_O's_metals": "Zn at 1.99 Å (4 O), Zn at 1.99 Å (4 O), Zn at 2.11 Å (4 O)", "Bader_charge_e": 0.61}], "H's_wavenumbers_cm⁻¹": [3091, 1156, 1010], "film's_change": {"furthest_move": "Zn by 0.96 Å", "move_over_0.5_Å": "3 Zn and 2 O", "bonds_broken": "3 Zn–O", "bonds_made": "6 Zn–O"}, "atoms_within_3.5_Å_xyz": "H 0.00 0.00 0.00; O -0.69 -0.66 0.25; O 1.08 1.19 -0.28; Zn -0.34 2.18 0.84; Zn 0.16 -2.01 1.45; Zn -1.27 -1.67 -1.36; Zn 2.45 0.00 0.65; Zn 1.35 0.21 -2.17; Zn -2.58 0.26 0.16; O 0.61 -1.55 -2.17; O 1.64 -0.85 2.21; O -0.62 1.38 2.56; O -2.21 2.16 0.13; Zn 0.35 2.66 -1.79; O -2.70 -0.26 -1.88; O 0.00 1.31 -3.09; Zn 1.84 -2.62 -1.12", "formation_energy_eV": {"r²SCAN": -1.18, "HSE06": -0.98, "DD-PBE0": -0.56, "HISS": -0.76, "HSE06, relaxed": -0.96}}, {"site": "O 114 (Zn4)", "its_metals_in_the_perfect_film_(and_how_many_O_each_has)": "Zn at 1.93 Å (4 O), Zn at 1.94 Å (4 O), Zn at 2.03 Å (4 O), Zn at 2.08 Å (4 O)", "hydrogen_is": "a hydroxyl", "hydrogen": [{"nearest_O_Å": 1.0, "next_O_Å": 1.59, "between_those_O_Å": 2.58, "nearest_O's_metals": "Zn at 1.98 Å (4 O), Zn at 1.99 Å (4 O), Zn at 2.09 Å (4 O)", "Bader_charge_e": 0.61}], "H's_wavenumbers_cm⁻¹": [2962, 1186, 1059], "film's_change": {"furthest_move": "Zn by 0.74 Å", "move_over_0.5_Å": "1 Zn", "bonds_broken": "2 Zn–O", "bonds_made": "2 Zn–O"}, "atoms_within_3.5_Å_xyz": "H 0.00 0.00 0.00; O -0.68 -0.70 0.22; O 1.03 1.18 -0.25; Zn -0.34 2.19 0.86; Zn -1.19 -1.62 -1.46; Zn 0.16 -2.01 1.46; Zn 2.40 0.03 0.71; Zn -2.56 0.22 0.16; Zn 1.38 0.22 -2.18; O 0.66 -1.54 -2.24; O 1.61 -0.87 2.25; O -0.56 1.40 2.59; O -2.22 2.13 0.16; Zn 0.36 2.65 -1.78; O -2.66 -0.24 -1.92; O -0.04 1.29 -3.06; Zn 1.88 -2.61 -1.16", "formation_energy_eV": {"r²SCAN": -1.17, "HSE06": -0.99, "DD-PBE0": -0.58, "HISS": -0.82, "HSE06, relaxed": -0.98}}, {"site": "O 114 (Zn4)", "its_metals_in_the_perfect_film_(and_how_many_O_each_has)": "Zn at 1.93 Å (4 O), Zn at 1.94 Å (4 O), Zn at 2.03 Å (4 O), Zn at 2.08 Å (4 O)", "hydrogen_is": "a hydroxyl", "hydrogen": [{"nearest_O_Å": 1.004, "next_O_Å": 1.57, "between_those_O_Å": 2.57, "nearest_O's_metals": "Zn at 1.98 Å (4 O), Zn at 1.98 Å (4 O), Zn at 2.10 Å (4 O)", "Bader_charge_e": 0.61}], "H's_wavenumbers_cm⁻¹": [2888, 1210, 1087], "film's_change": {"furthest_move": "Zn by 0.73 Å", "move_over_0.5_Å": "1 Zn", "bonds_broken": "1 Zn–O", "bonds_made": "1 Zn–O"}, "atoms_within_3.5_Å_xyz": "H 0.00 0.00 0.00; O -0.68 -0.70 0.22; O 1.01 1.16 -0.29; Zn -0.32 2.20 0.83; Zn -1.17 -1.59 -1.48; Zn 0.20 -2.01 1.42; Zn 2.41 0.06 0.68; Zn -2.56 0.23 0.14; Zn 1.41 0.23 -2.22; O 0.65 -1.53 -2.30; O 1.63 -0.87 2.21; O -0.54 1.37 2.54; O -2.20 2.14 0.11; Zn 0.39 2.63 -1.81; O -2.63 -0.22 -1.97; O -0.03 1.28 -3.10; Zn 1.90 -2.59 -1.21", "formation_energy_eV": {"r²SCAN": -1.17, "HSE06": -0.99, "DD-PBE0": -0.58, "HISS": -0.76, "HSE06, relaxed": -0.97}}], "lowest_H⁻_at_charge_−1,_from_143_starts": [{"hydrogen_is": "H on metal", "hydrogen": [{"nearest_O_Å": 2.687, "its_metals": "Zn at 1.60 Å (3 O), Zn at 1.74 Å (3 O)", "Bader_charge_e": -0.43}], "H's_wavenumbers_cm⁻¹": [1738, 857, 475], "film's_change": {"furthest_move": "Zn by 0.70 Å", "move_over_0.5_Å": "1 Zn", "bonds_broken": "1 Zn–O"}, "atoms_within_3.5_Å_xyz": "H 0.00 0.00 0.00; Zn -0.52 1.06 1.09; Zn 0.18 -1.73 -0.05; O -0.05 0.78 -2.57; Zn -1.34 1.81 -1.57; O 1.50 -1.80 -1.48; O -0.22 -2.18 1.81; O -1.35 -2.22 -1.30; O -2.06 2.05 0.21; O 0.46 2.67 1.30; O 2.84 0.47 0.91; Zn -1.28 -0.75 -2.65; O -1.38 0.47 2.70; Zn 1.66 -0.28 -2.72; Zn 2.17 2.29 0.67; O -2.88 0.16 -1.59", "formation_energy_eV": {"r²SCAN": 0.54, "HSE06": 0.35, "DD-PBE0": -0.13, "HISS": -0.16, "HSE06, relaxed": 0.33}}, {"hydrogen_is": "H on metal", "hydrogen": [{"nearest_O_Å": 2.455, "its_metals": "Zn at 1.62 Å (3 O), Zn at 1.63 Å (3 O)", "Bader_charge_e": -0.4}], "H's_wavenumbers_cm⁻¹": [1666, 1314, 538], "film's_change": {"furthest_move": "O by 0.98 Å", "move_over_0.5_Å": "3 O and 2 Zn", "bonds_broken": "2 Zn–O", "bonds_made": "3 Zn–O"}, "atoms_within_3.5_Å_xyz": "H 0.00 0.00 0.00; Zn -0.84 -1.04 -0.91; Zn 0.51 1.22 -0.95; O 0.44 -0.39 2.38; Zn -0.13 1.44 2.06; O 1.89 -1.69 -0.08; Ga 1.98 -0.84 1.51; O 0.61 2.51 0.56; O -2.57 -0.03 -1.13; O -0.96 -2.75 0.05; O -0.44 1.45 -2.57; O 2.45 1.43 -1.25; O -0.51 -2.04 -2.64; O 2.86 0.76 1.64; Zn 0.91 -3.35 0.24", "formation_energy_eV": {"r²SCAN": 0.54, "HSE06": 0.3, "DD-PBE0": -0.2, "HISS": -0.3, "HSE06, relaxed": 0.28}}], "level_(+1/−1)_with_H⁻_alone_at_−1,_from_the_conduction_edge_eV": {"r²SCAN": 0.86, "HSE06": 0.65, "DD-PBE0": 0.19, "HISS": 0.26, "HSE06, relaxed": 0.63}, "methods_agree_on_its_sign": true, "lowest_hydroxyls_beside_two_trapped_electrons_at_charge_−1,_from_375_starts": [{"hydrogen_is": "a hydroxyl", "hydrogen": [{"nearest_O_Å": 0.975, "next_O_Å": 2.38, "between_those_O_Å": 3.22, "nearest_O's_metals": "Zn at 2.00 Å (4 O), Zn at 2.01 Å (4 O), Zn at 2.04 Å (4 O)", "Bader_charge_e": 0.55}], "trapped_electrons": {"of_the_highest_filled_level": "Zn with 3 O has 20% (and gains 0.51 e), Zn with 3 O has 19% (and gains 0.53 e)", "closest_of_those_metals": "Zn–Zn at 2.43 Å, against 3.17 in the perfect film"}, "H's_wavenumbers_cm⁻¹": [3515, 920, 719], "film's_change": {"furthest_move": "O by 1.95 Å", "move_over_0.5_Å": "8 O and 10 Zn", "bonds_broken": "9 Zn–O", "bonds_made": "1 Ga–O and 7 Zn–O"}, "atoms_within_3.5_Å_xyz": "H 0.00 0.00 0.00; O 0.94 0.20 -0.18; Zn -1.64 0.64 1.40; O -1.46 -1.44 1.20; Zn 1.65 0.39 1.68; Zn 1.47 -1.24 -1.48; Zn 0.81 1.97 -1.18; O -0.07 1.17 2.51; Zn -1.45 -2.35 -0.51; Zn -2.33 1.85 -0.59; Zn -1.40 0.22 -2.72; O -0.93 2.04 -2.10; O 0.29 -2.77 -1.33; O 0.43 -0.54 -3.07; O 1.22 -1.14 2.82; Zn -0.21 -2.39 2.34; O -2.42 -1.39 -1.99", "formation_energy_eV": {"HSE06": -0.08, "HSE06, relaxed": -0.09}, "notes": ["Here, in r²SCAN, the highest filled level lies over the conduction edge or within 0.3 eV of it, so in a larger cell the band may take its electrons.", "It came from the search at a single site, whose runs are in that one's record.", "The film doesn't go back once this form is undone, but in r²SCAN stays 0.12 eV over where it began, which could hide a gain of its own."]}, {"hydrogen_is": "a hydroxyl", "hydrogen": [{"nearest_O_Å": 0.981, "next_O_Å": 1.81, "between_those_O_Å": 2.78, "nearest_O's_metals": "Zn at 1.95 Å (3 O), Zn at 2.03 Å (4 O), Zn at 2.49 Å (5 O)", "Bader_charge_e": 0.59}], "trapped_electrons": {"of_the_highest_filled_level": "Zn with 2 O has 14% (and gains 0.52 e), Zn with 3 O has 12% (and gains 0.29 e), Zn with 3 O has 10% (and gains 0.31 e)", "closest_of_those_metals": "Zn–Zn at 2.48 Å, against 3.23 in the perfect film"}, "H's_wavenumbers_cm⁻¹": [3404, 1073, 811], "film's_change": {"furthest_move": "O by 3.09 Å", "move_over_0.5_Å": "1 O and 1 Zn", "bonds_broken": "4 Zn–O", "bonds_made": "1 Zn–O"}, "atoms_within_3.5_Å_xyz": "H 0.00 0.00 0.00; O -0.96 -0.12 -0.13; O 1.68 0.28 0.63; Zn -0.90 -2.15 -0.27; Zn -1.79 0.86 1.34; Zn 1.00 2.18 0.48; O 0.44 -2.09 -1.73; O -0.68 2.42 1.26; Zn 1.67 -0.39 2.49; Zn 0.55 -0.55 -2.96; Zn -2.22 1.45 -1.59; O -1.14 0.53 -2.90; O -1.30 -2.48 1.62; O -0.03 0.15 3.24; Ga 3.25 -0.19 -0.18", "formation_energy_eV": {"r²SCAN": 0.36, "HSE06": 0.16, "DD-PBE0": -0.25, "HISS": -0.1}, "notes": ["The film doesn't go back once this form is undone, but in r²SCAN stays 2.40 eV over where it began, which could hide a gain of its own."]}, {"hydrogen_is": "a hydroxyl", "hydrogen": [{"nearest_O_Å": 0.974, "next_O_Å": 1.8, "between_those_O_Å": 2.67, "nearest_O's_metals": "Zn at 1.90 Å (4 O), Zn at 1.93 Å (4 O)", "Bader_charge_e": 0.6}], "trapped_electrons": {"of_the_highest_filled_level": "Zn with 3 O has 15% (and gains 0.45 e), Zn with 3 O has 14% (and gains 0.41 e), Zn with 3 O has 11% (and gains 0.33 e)", "closest_of_those_metals": "Zn–Zn at 2.57 Å, against 2.96 in the perfect film"}, "H's_wavenumbers_cm⁻¹": [3503, 884, 752], "film's_change": {"furthest_move": "O by 2.85 Å", "move_over_0.5_Å": "7 O and 11 Zn", "bonds_broken": "14 Zn–O", "bonds_made": "1 Ga–O and 15 Zn–O"}, "atoms_within_3.5_Å_xyz": "H 0.00 0.00 0.00; O -0.73 -0.45 0.45; O 1.28 1.26 0.06; Zn 1.38 0.40 -1.88; Zn -0.28 -0.69 2.28; Zn -0.18 2.20 1.09; Zn -1.68 -2.01 -0.17; O 1.17 -1.48 -1.93; Zn 2.51 0.06 1.06; O -0.02 1.44 -2.77; Zn -3.03 0.58 0.50; O -2.03 2.36 0.45; O -0.29 1.27 2.89; O 1.68 -0.76 2.60; Zn 1.79 -2.67 -0.41; O -2.94 0.18 -1.47; Zn 0.34 2.91 -1.66", "formation_energy_eV": {"r²SCAN": 0.5, "HSE06": 0.24, "DD-PBE0": -0.21, "HISS": -0.1, "HSE06, relaxed": 0.21}, "notes": ["The film doesn't go back once this form is undone, but in r²SCAN stays 2.30 eV over where it began, which could hide a gain of its own."]}, {"hydrogen_is": "a hydroxyl", "hydrogen": [{"nearest_O_Å": 1.007, "next_O_Å": 1.61, "between_those_O_Å": 2.6, "nearest_O's_metals": "Ga at 1.89 Å (4 O), Zn at 2.15 Å (5 O), Zn at 2.18 Å (3 O)", "Bader_charge_e": 0.63}], "trapped_electrons": {"of_the_highest_filled_level": "Ga with 3 O has 25% (and gains 0.84 e), Zn with 3 O has 17% (and gains 0.32 e)", "closest_of_those_metals": "Ga–Zn at 2.41 Å, against 3.13 in the perfect film"}, "H's_wavenumbers_cm⁻¹": [2872, 1171, 1046], "film's_change": {"furthest_move": "O by 1.57 Å", "move_over_0.5_Å": "5 O, 8 Zn and 1 Ga", "bonds_broken": "1 Ga–O and 9 Zn–O", "bonds_made": "10 Zn–O"}, "atoms_within_3.5_Å_xyz": "H 0.00 0.00 0.00; O 0.20 -0.78 0.60; O 0.01 1.40 -0.80; Zn -0.36 0.11 2.48; Ga -1.15 -2.09 0.77; Zn 2.17 -1.41 -0.09; Ga 1.61 1.19 -1.65; Zn 0.09 2.66 0.75; O 0.89 1.62 2.14; O 2.78 0.43 -0.48; O -2.30 -1.90 -0.62; Zn -1.67 2.23 -1.35; O -1.65 -1.49 2.44; Ga 1.40 -1.94 -2.32; O 1.42 -0.05 -3.02; O -2.09 1.16 2.52", "formation_energy_eV": {"r²SCAN": 0.5, "HSE06": 0.34, "DD-PBE0": -0.03, "HISS": 0.25, "HSE06, relaxed": 0.34}, "notes": ["Here, in r²SCAN, the highest filled level lies over the conduction edge or within 0.3 eV of it, so in a larger cell the band may take its electrons.", "The film doesn't go back once this form is undone, but in r²SCAN stays 0.38 eV over where it began, which could hide a gain of its own."]}], "that_level_with_the_lower_of_H⁻_and_a_hydroxyl_beside_two_trapped_electrons_eV": {"r²SCAN": 0.66, "HSE06": 0.46, "DD-PBE0": 0.04, "HISS": 0.22, "HSE06, relaxed": 0.44}, "methods_agree_on_that_one's_sign": true, "note_on_it": "In r²SCAN it rests on a shallow trap, whose electrons the band may take in a larger cell.", "notes": ["The defect was undone at 63 minima of charge +1, and gains of up to 0.43 eV were added back at 63 of all 371.", "The search for hydroxyls at −1 passed over 2 of its lowest traps."], "run_times": ["rough r²SCAN relaxations of a search, in our DFT code, 65 runs (150 to 151 atoms): 8 to 51 s each on one H200.", "rough r²SCAN relaxations of a search, in our DFT code (151 atoms): 31 s on one H100.", "r²SCAN single points at the search's sites, with the search for lower states, in our DFT code, 4 runs (151 atoms): 19 to 66 s each on one H200.", "r²SCAN single points at the search's sites, with the search for lower states, in our DFT code (151 atoms): 12 s on one H100.", "r²SCAN relaxation and single point, in our DFT code, 7 runs (150 to 151 atoms): 10 to 24 s each on one H200.", "single points in HSE06, DD-PBE0, HISS, with the search for lower states, in our DFT code, 15 runs (150 to 151 atoms): 32 to 53 s each on one H200.", "HSE06 relaxation and single point, in our DFT code, 7 runs (150 to 151 atoms): 17 to 33 s each on one H200.", "single points in r²SCAN, HSE06, DD-PBE0, HISS, with the search for lower states, in our DFT code (150 atoms): 103 s on one H200.", "single points in HSE06, with the search for lower states, in our DFT code (150 atoms): 28 s on one H200.", "the whole cell's rough r²SCAN force constants, by finite differences, in our DFT code, 13 runs (151 atoms): 88 to 132 s each on one H200.", "r²SCAN saddle search and single point, in our DFT code, 9 runs (151 atoms): 11 to 15 s each on one H200.", "single points in HSE06, DD-PBE0, HISS, with the search for lower states, in our DFT code, 9 runs (151 atoms): 36 to 61 s each on one H100.", "HSE06 saddle search and single point, in our DFT code, 9 runs (151 atoms): 20 to 30 s each on one H200.", "the molecule H₂ in each method, in our DFT code (2 atoms): 46 s on one H200.", "r²SCAN saddle search and single point, in our DFT code, 5 runs (151 atoms): 212 to 361 s each on 8 vCPUs (AMD EPYC, Intel Xeon).", "HSE06 saddle search and single point, in our DFT code, 5 runs (151 atoms): 23 to 29 s each on one H100.", "the whole cell's rough r²SCAN force constants, by finite differences, in our DFT code, 5 runs (151 atoms): 108 to 119 s each on one H100.", "r²SCAN force constants by finite differences, in our DFT code, 6 runs (151 atoms): 9 to 12 s each on one H200.", "rough r²SCAN relaxations of a search, in our DFT code, 99 runs (150 to 151 atoms): 131 to 2,049 s each on 4 vCPUs (AMD EPYC, Intel Xeon).", "r²SCAN relaxation and single point, in our DFT code, 6 runs (150 to 151 atoms): 124 to 485 s each on 8 vCPUs (AMD EPYC, Intel Xeon).", "HSE06 relaxation and single point, in our DFT code, 3 runs (151 atoms): 22 to 26 s each on one H100.", "r²SCAN force constants by finite differences, in our DFT code, 3 runs (151 atoms): 262 to 343 s each on 8 vCPUs (AMD EPYC, Intel Xeon)."]}